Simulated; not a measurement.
{"formula": "ZnGe2F6", "space_group": "C2/c", "property": "Seebeck coefficient against doping and temperature", "of": {"carriers": "holes"}, "method": {"name": "Boltzmann equation at a constant relaxation time, on r²SCAN's bands with spin–orbit coupling and without rVV10", "program": "The DFT code and BoltzTraP2 26.3.1", "known_error": "In our only tests with gaps over 1 eV in r²SCAN, on three oxides and TiCoSb, whose gaps reach 2.2 eV, it fell short of all 14 measured coefficients, typically by a third."}, "notes": ["BoltzTraP2 interpolated the bands from 301 k-points that symmetry leaves distinct, and misses further points near the edges by about 1 meV.", "Each mass is that of one parabolic band with as many holes and the same conductivity or Seebeck coefficient.", "The values without an axis are for grains of all orientations side by side. In so low a symmetry the axes are the conductivity's principal ones, which are found anew at each doping and temperature.", "While one sign of carrier conducts, the coefficient depends on how the relaxation time changes with energy, and not on its length. The second set of values has scattering in proportion to the density of states, which in doped crystals missed measurements by more, nearly always falling short, and sometimes had the wrong sign.", "The highest power factor is sought among the dopings of 10¹⁷ to 10²¹ per cm³ that give the coefficient the carriers' own sign, and leave the Fermi level within 0.5 eV of the gap.", "Doping only moves the Fermi level in the static crystal's bands, which is crude at 10²¹ per cm³. Phonon drag and polarons are left out, and whether the crystal can be so doped or so heated isn't calculated.", "The remaining notes are on the crystal's structure and ground state.", "The gap of a halide in r²SCAN+rVV10 is typically 25 to 35% too narrow, by our tests."], "caution": "The crystal's structure or ground state is in some doubt; see the notes after the results.", "values": {"net_doping_per_cm3": [1e+18, 1e+19, 1e+20, 1e+21], "seebeck_coefficient_microvolt_per_K": {"300 K": [586, 389, 200, 55], "600 K": [672, 474, 278, 103], "900 K": [721, 523, 326, 142]}, "seebeck_coefficient_with_scattering_by_density_of_states_microvolt_per_K": {"300 K": [530, 333, 150, 17], "600 K": [616, 418, 224, 56], "900 K": [666, 468, 272, 91]}, "seebeck_coefficient_by_axis_microvolt_per_K": {"best conducting": {"300 K": [587, 390, 201, 65], "600 K": [680, 482, 287, 116], "900 K": [732, 534, 338, 154]}, "second": {"300 K": [585, 388, 198, 37], "600 K": [658, 460, 263, 73], "900 K": [699, 501, 303, 114]}, "third": {"300 K": [583, 386, 196, 43], "600 K": [662, 464, 267, 83], "900 K": [706, 508, 310, 123]}}, "conductivity_over_relaxation_time_1e18_per_ohm_m_s": {"300 K": [0.016, 0.16, 1.5, 12], "600 K": [0.013, 0.13, 1.3, 10], "900 K": [0.011, 0.11, 1.1, 9.0]}, "conductivity_over_relaxation_time_by_axis_1e18_per_ohm_m_s": {"best conducting": {"300 K": [0.028, 0.28, 2.7, 23], "600 K": [0.024, 0.24, 2.4, 21], "900 K": [0.021, 0.21, 2.1, 18]}, "second": {"300 K": [0.014, 0.14, 1.3, 9.9], "600 K": [0.011, 0.11, 1.1, 7.5], "900 K": [0.0083, 0.083, 0.81, 6.0]}, "third": {"300 K": [0.0055, 0.054, 0.53, 3.9], "600 K": [0.0044, 0.044, 0.43, 3.1], "900 K": [0.0034, 0.034, 0.33, 2.6]}}, "fermi_level_below_the_valence_band_top_eV": {"300 K": [-0.11, -0.05, 0.02, 0.15], "600 K": [-0.28, -0.16, -0.04, 0.13], "900 K": [-0.48, -0.3, -0.12, 0.1]}, "conductivity_mass_in_electron_masses": {"300 K": [1.8, 1.8, 1.9, 2.3], "600 K": [2.1, 2.1, 2.2, 2.7], "900 K": [2.6, 2.6, 2.6, 3.1]}, "seebeck_mass_in_electron_masses": {"300 K": [2.0, 2.1, 2.1, 1.9], "600 K": [2.0, 2.0, 2.0, 1.9], "900 K": [1.9, 1.9, 1.9, 1.9]}, "highest_power_factor_over_relaxation_time_1e10_W_per_m_K2_s": {"300 K": 6.6, "600 K": 14, "900 K": 19}, "doping_at_that_power_factor_per_cm3": {"300 K": 2e+20, "600 K": 4e+20, "900 K": 7e+20}, "seebeck_coefficient_at_that_power_factor_microvolt_per_K": {"300 K": 141, "600 K": 168, "900 K": 173}, "gap_of_these_bands_eV": 4.66}, "structure": {"cell": {"a": 10.577, "b": 12.151, "c": 5.927, "beta": 126.97}, "sites": [["Zn", "4e", 0, 0.054, 0.25], ["Ge", "8f", 0.1818, 0.3806, 0.1847], ["F", "8f", 0.1039, 0.0698, 0.6863], ["F", "8f", 0.1856, 0.1489, 0.4117], ["F", "8f", 0.1494, 0.5157, 0.2664]], "relaxed_in": "r²SCAN+rVV10", "starting_structure": "a calculated one from the Alexandria database"}, "ground_state": {"method": "r²SCAN+rVV10", "program": "dft", "energy_above_hull_meV_per_atom": 120, "magnetic_order": "none"}, "notes_on_the_results": {"notes": ["The bands have a gap of 4.66 eV, against a gap of 4.66 eV without spin–orbit coupling.", "Within 0.3 eV of their top, the valence bands have maxima at the zone-boundary point k = (0, 1, 0) (one valley). Here k is in the reciprocal axes of the conventional cell. Valleys with a barrier of under 15 meV between them count as one.", "The remaining notes are on the crystal's structure and ground state.", "The crystal's relaxation moved far from the starting structure."]}, "run_times": {"this_property": ["r²SCAN single point (18 atoms, 36 k-points): 10 s on 4 vCPUs (AMD EPYC).", "r²SCAN single point (18 atoms, 135 k-points): 11 s on 16 vCPUs (AMD EPYC).", "r²SCAN single point with band energies, 3 runs (18 atoms, 36 k-points): from 7 s (bands at 36 k-points) to 13 s (bands at 89 k-points) on 16 vCPUs (AMD EPYC), summing to 28 s.", "r²SCAN+SOC single point with band energies, 4 runs (18 atoms, 36 k-points): from 29 s (bands at 43 k-points) to 80 s (bands at 122 k-points) on 16 vCPUs (Intel Xeon), summing to 3.8 min.", "BoltzTraP2, band interpolation and Boltzmann transport (18 atoms, 8 bands, 301 irreducible k-points): 6 s on 4 vCPUs (Intel Xeon).", "BoltzTraP2, band interpolation and search for valleys (18 atoms, 8 bands, 301 irreducible k-points): 3 s on 4 vCPUs (Intel Xeon).", "Together these used 72 vCPU-minutes."]}}